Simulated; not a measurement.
{"material": "amorphous Y₀.₈Ba₀.₂O₁.₄ on 4H-SiC", "family": "amorphous insulators on GaN and silicon carbide", "design": {"channel": "4H-SiC", "host": "Y", "guest": "Ba", "share": 0.2, "nitrogen": 0}, "what": "one periodic stack of amorphous Y₀.₈Ba₀.₂O₁.₄ and 4H-SiC(0001), with two interfaces", "formula": "Ba7Y28C120H24O61Si120", "method": "Quenched from the melt with the learned potential PET-MAD, and partly relaxed in r²SCAN with the channel's inner planes held. The barriers use this stack's line-up, HSE06 edges for the channel, and dielectric-dependent PBE0 edges for the vibrating glass. The channel is two mirrored halves, whose backs are capped with hydrogen and face each other across a gap.", "check_against_measurements": {"summary": "Barriers for holes were compared with 18 photoemission values from three groups, mostly of simple oxides on GaN. A change of insulator within one group's values was 0.63 eV off, against 1.03 eV for predicting no change, but among the metal oxides alone it was hardly better than predicting no change. Barriers for electrons failed the same check (1.6 eV off, no better than no change), and oxynitrides, the interface's own dipole and the other properties are unchecked.", "properties": {"barrier for holes": {"bar": "missed, with an error in a change of 0.63 eV, where 0.5 was allowed and predicting no change gives 1.03", "least_change_taken_as_resolved": "0.65 eV"}}, "failed": {"barrier for electrons": "an error in a change of 1.63 eV, against a bar of 0.50 and 1.60 for predicting no change"}}, "known_limit": "Against 12 measured cases on GaN and SiC, ten of this method's conduction edges were within about 0.8 eV, as often high as low. MgO's was about 3 eV too low, and that of an oxide of Al and Ti 1.5 eV too high. So a change in the barrier for electrons between insulators was no better than predicting none.", "caveats": ["By our own rule, a cell is partly crystallised if its cations' strongest Bragg peak is over half a perfect crystal's. Glassy ones have 0.15 to 0.4 of it, and some lie between.", "The hybrid's gaps of these glasses can miss those of real films by about 2 eV either way. Silica's is 9.9 eV against a measured 8.9 (Afanas'ev and Stesmans, 2000), and MgO's barriers on GaN are 2.3 eV for holes and 0.1 for electrons, against a measured 1.2 and 2.8 (Supardan and colleagues, 2019)."], "quench_ps": 13.8, "partly_crystallised": false, "strongest_bragg_peak_of_the_cations": 0.496, "barriers_ev": {"electrons": 0.007, "holes": 2.153}, "r2scan_gap_at_one_k_point_ev": 1.402, "largest_force_left_ev_angstrom": 0.455, "structure_from_learned_potential": {"lattice_angstrom": [[9.228, 5.328, 0.0], [-9.228, 5.328, 0.0], [0.0, 0.0, 45.66]], "sites_fractional": [["Si", 0.9939, 0.503, 0.6002], ["Si", 0.1685, 0.8377, 0.6016], ["Si", 0.005, 0.0041, 0.6007], ["Si", 0.1676, 0.3372, 0.6028], ["Si", 0.3271, 0.6661, 0.6013], ["Si", 0.3356, 0.1746, 0.6015], ["Si", 0.503, 0.5084, 0.6009], ["Si", 0.6698, 0.8392, 0.6011], ["Si", 0.4974, 0.9981, 0.6013], ["Si", 0.6648, 0.3344, 0.6013], ["Si", 0.8352, 0.6715, 0.6026], ["Si", 0.8332, 0.1692, 0.5907], ["C", 0.163, 0.6679, 0.5867], ["C", 0.335, 0.0054, 0.5872], ["C", 0.1683, 0.1724, 0.5872], ["C", 0.3317, 0.5014, 0.5872], ["C", 0.4983, 0.8329, 0.5873], ["C", 0.502, 0.3387, 0.5869], ["C", 0.6702, 0.6728, 0.5872], ["C", 0.8368, 0.0035, 0.5857], ["C", 0.6644, 0.1672, 0.5865], ["C", 0.829, 0.5018, 0.5868], ["C", 0.0006, 0.8359, 0.587], ["C", 0.0018, 0.3378, 0.5869], ["Si", 0.166, 0.6674, 0.5455], ["Si", 0.3331, 0.0006, 0.5458], ["Si", 0.1677, 0.1679, 0.5457], ["Si", 0.3331, 0.4999, 0.5457], ["Si", 0.4988, 0.8323, 0.5457], ["Si", 0.5003, 0.3346, 0.5456], ["Si", 0.6673, 0.6674, 0.5457], ["Si", 0.8339, 0.9993, 0.5441], ["Si", 0.6649, 0.1666, 0.5443], ["Si", 0.8323, 0.5012, 0.5455], ["Si", 0.0002, 0.8334, 0.5457], ["Si", 0.0019, 0.3351, 0.5444], ["C", 0.1667, 0.5, 0.5314], ["C", 0.3333, 0.8333, 0.5314], ["C", 0.1667, 1.0, 0.5314], ["C", 0.3333, 0.3333, 0.5314], ["C", 0.5, 0.6667, 0.5314], ["C", 0.5, 0.1667, 0.5314], ["C", 0.6667, 0.5, 0.5314], ["C", 0.8333, 0.8333, 0.5314], ["C", 0.6667, 1.0, 0.5314], ["C", 0.8333, 0.3333, 0.5314], ["C", 0.0, 0.6667, 0.5314], ["C", 0.0, 0.1667, 0.5314], ["Si", 0.1667, 0.5, 0.4899], ["Si", 0.3333, 0.8333, 0.4899], ["Si", 0.1667, 1.0, 0.4899], ["Si", 0.3333, 0.3333, 0.4899], ["Si", 0.5, 0.6667, 0.4899], ["Si", 0.5, 0.1667, 0.4899], ["Si", 0.6667, 0.5, 0.4899], ["Si", 0.8333, 0.8333, 0.4899], ["Si", 0.6667, 1.0, 0.4899], ["Si", 0.8333, 0.3333, 0.4899], ["Si", 0.0, 0.6667, 0.4899], ["Si", 0.0, 0.1667, 0.4899], ["C", 0.1667, 0.6667, 0.4761], ["C", 0.3333, 0.0, 0.4761], ["C", 0.1667, 0.1667, 0.4761], ["C", 0.3333, 0.5, 0.4761], ["C", 0.5, 0.8333, 0.4761], ["C", 0.5, 0.3333, 0.4761], ["C", 0.6667, 0.6667, 0.4761], ["C", 0.8333, 0.0, 0.4761], ["C", 0.6667, 0.1667, 0.4761], ["C", 0.8333, 0.5, 0.4761], ["C", 0.0, 0.8333, 0.4761], ["C", 0.0, 0.3333, 0.4761], ["Si", 0.1667, 0.6667, 0.4347], ["Si", 0.3333, 0.0, 0.4347], ["Si", 0.1667, 0.1667, 0.4347], ["Si", 0.3333, 0.5, 0.4347], ["Si", 0.5, 0.8333, 0.4347], ["Si", 0.5, 0.3333, 0.4347], ["Si", 0.6667, 0.6667, 0.4347], ["Si", 0.8333, 0.0, 0.4347], ["Si", 0.6667, 0.1667, 0.4347], ["Si", 0.8333, 0.5, 0.4347], ["Si", 0.0, 0.8333, 0.4347], ["Si", 0.0, 0.3333, 0.4347], ["C", 1.0, 0.5, 0.4211], ["C", 0.1667, 0.8333, 0.4211], ["C", 0.0, 0.0, 0.4211], ["C", 0.1667, 0.3333, 0.4211], ["C", 0.3333, 0.6667, 0.4211], ["C", 0.3333, 0.1667, 0.4211], ["C", 0.5, 0.5, 0.4211], ["C", 0.6667, 0.8333, 0.4211], ["C", 0.5, 1.0, 0.4211], ["C", 0.6667, 0.3333, 0.4211], ["C", 0.8333, 0.6667, 0.4211], ["C", 0.8333, 0.1667, 0.4211], ["Si", 1.0, 0.5, 0.3796], ["Si", 0.1667, 0.8333, 0.3796], ["Si", 0.0, 0.0, 0.3796], ["Si", 0.1667, 0.3333, 0.3796], ["Si", 0.3333, 0.6667, 0.3796], ["Si", 0.3333, 0.1667, 0.3796], ["Si", 0.5, 0.5, 0.3796], ["Si", 0.6667, 0.8333, 0.3796], ["Si", 0.5, 1.0, 0.3796], ["Si", 0.6667, 0.3333, 0.3796], ["Si", 0.8333, 0.6667, 0.3796], ["Si", 0.8333, 0.1667, 0.3796], ["C", 0.1667, 0.6667, 0.3658], ["C", 0.3333, 0.0, 0.3658], ["C", 0.1667, 0.1667, 0.3658], ["C", 0.3333, 0.5, 0.3658], ["C", 0.5, 0.8333, 0.3658], ["C", 0.5, 0.3333, 0.3658], ["C", 0.6667, 0.6667, 0.3658], ["C", 0.8333, 0.0, 0.3658], ["C", 0.6667, 0.1667, 0.3658], ["C", 0.8333, 0.5, 0.3658], ["C", 0.0, 0.8333, 0.3658], ["C", 0.0, 0.3333, 0.3658], ["H", 0.1667, 0.6667, 0.3424], ["H", 0.3333, 0.0, 0.3424], ["H", 0.1667, 0.1667, 0.3424], ["H", 0.3333, 0.5, 0.3424], ["H", 0.5, 0.8333, 0.3424], ["H", 0.5, 0.3333, 0.3424], ["H", 0.6667, 0.6667, 0.3424], ["H", 0.8333, 0.0, 0.3424], ["H", 0.6667, 0.1667, 0.3424], ["H", 0.8333, 0.5, 0.3424], ["H", 0.0, 0.8333, 0.3424], ["H", 0.0, 0.3333, 0.3424], ["Si", 0.0045, 0.5034, 0.0001], ["Si", 0.1634, 0.8306, 0.9969], ["Si", 0.9976, 0.0027, 0.9985], ["Si", 0.1678, 0.3364, 0.9994], ["Si", 0.3427, 0.6679, 0.9983], ["Si", 0.3249, 0.1615, 0.0001], ["Si", 0.4958, 0.4917, 0.9996], ["Si", 0.6671, 0.8386, 0.9992], ["Si", 0.4949, 0.0021, 0.9993], ["Si", 0.6637, 0.3333, 0.001], ["Si", 0.8323, 0.6675, 0.0079], ["Si", 0.8316, 0.1702, 0.9992], ["C", 0.1716, 0.6692, 0.0124], ["C", 0.3268, 0.996, 0.0134], ["C", 0.1621, 0.1662, 0.0138], ["C", 0.3354, 0.5, 0.0139], ["C", 0.5022, 0.8375, 0.0135], ["C", 0.4964, 0.3289, 0.0144], ["C", 0.6635, 0.6665, 0.0128], ["C", 0.8328, 0.003, 0.0131], ["C", 0.6653, 0.168, 0.0137], ["C", 0.8337, 0.5006, 0.0142], ["C", 0.9995, 0.8354, 0.0131], ["C", 0.9988, 0.3346, 0.0136], ["Si", 0.1688, 0.6677, 0.0543], ["Si", 0.332, 0.9987, 0.0546], ["Si", 0.1657, 0.1668, 0.0548], ["Si", 0.3333, 0.4997, 0.0549], ["Si", 0.5002, 0.8344, 0.0547], ["Si", 0.4984, 0.3318, 0.0553], ["Si", 0.6652, 0.6668, 0.0556], ["Si", 0.8334, 0.0014, 0.0547], ["Si", 0.6661, 0.1663, 0.055], ["Si", 0.8336, 0.4995, 0.0561], ["Si", 0.0013, 0.8349, 0.0555], ["Si", 0.0001, 0.3333, 0.0549], ["C", 0.1667, 0.5, 0.0688], ["C", 0.3333, 0.8333, 0.0688], ["C", 0.1667, 1.0, 0.0688], ["C", 0.3333, 0.3333, 0.0688], ["C", 0.5, 0.6667, 0.0688], ["C", 0.5, 0.1667, 0.0688], ["C", 0.6667, 0.5, 0.0688], ["C", 0.8333, 0.8333, 0.0688], ["C", 0.6667, 1.0, 0.0688], ["C", 0.8333, 0.3333, 0.0688], ["C", 0.0, 0.6667, 0.0688], ["C", 0.0, 0.1667, 0.0688], ["Si", 0.1667, 0.5, 0.1103], ["Si", 0.3333, 0.8333, 0.1103], ["Si", 0.1667, 1.0, 0.1103], ["Si", 0.3333, 0.3333, 0.1103], ["Si", 0.5, 0.6667, 0.1103], ["Si", 0.5, 0.1667, 0.1103], ["Si", 0.6667, 0.5, 0.1103], ["Si", 0.8333, 0.8333, 0.1103], ["Si", 0.6667, 1.0, 0.1103], ["Si", 0.8333, 0.3333, 0.1103], ["Si", 0.0, 0.6667, 0.1103], ["Si", 0.0, 0.1667, 0.1103], ["C", 0.1667, 0.6667, 0.1241], ["C", 0.3333, 0.0, 0.1241], ["C", 0.1667, 0.1667, 0.1241], ["C", 0.3333, 0.5, 0.1241], ["C", 0.5, 0.8333, 0.1241], ["C", 0.5, 0.3333, 0.1241], ["C", 0.6667, 0.6667, 0.1241], ["C", 0.8333, 0.0, 0.1241], ["C", 0.6667, 0.1667, 0.1241], ["C", 0.8333, 0.5, 0.1241], ["C", 0.0, 0.8333, 0.1241], ["C", 0.0, 0.3333, 0.1241], ["Si", 0.1667, 0.6667, 0.1654], ["Si", 0.3333, 0.0, 0.1654], ["Si", 0.1667, 0.1667, 0.1654], ["Si", 0.3333, 0.5, 0.1654], ["Si", 0.5, 0.8333, 0.1654], ["Si", 0.5, 0.3333, 0.1654], ["Si", 0.6667, 0.6667, 0.1654], ["Si", 0.8333, 0.0, 0.1654], ["Si", 0.6667, 0.1667, 0.1654], ["Si", 0.8333, 0.5, 0.1654], ["Si", 0.0, 0.8333, 0.1654], ["Si", 0.0, 0.3333, 0.1654], ["C", 1.0, 0.5, 0.1791], ["C", 0.1667, 0.8333, 0.1791], ["C", 0.0, 0.0, 0.1791], ["C", 0.1667, 0.3333, 0.1791], ["C", 0.3333, 0.6667, 0.1791], ["C", 0.3333, 0.1667, 0.1791], ["C", 0.5, 0.5, 0.1791], ["C", 0.6667, 0.8333, 0.1791], ["C", 0.5, 1.0, 0.1791], ["C", 0.6667, 0.3333, 0.1791], ["C", 0.8333, 0.6667, 0.1791], ["C", 0.8333, 0.1667, 0.1791], ["Si", 1.0, 0.5, 0.2206], ["Si", 0.1667, 0.8333, 0.2206], ["Si", 0.0, 0.0, 0.2206], ["Si", 0.1667, 0.3333, 0.2206], ["Si", 0.3333, 0.6667, 0.2206], ["Si", 0.3333, 0.1667, 0.2206], ["Si", 0.5, 0.5, 0.2206], ["Si", 0.6667, 0.8333, 0.2206], ["Si", 0.5, 1.0, 0.2206], ["Si", 0.6667, 0.3333, 0.2206], ["Si", 0.8333, 0.6667, 0.2206], ["Si", 0.8333, 0.1667, 0.2206], ["C", 0.1667, 0.6667, 0.2344], ["C", 0.3333, 0.0, 0.2344], ["C", 0.1667, 0.1667, 0.2344], ["C", 0.3333, 0.5, 0.2344], ["C", 0.5, 0.8333, 0.2344], ["C", 0.5, 0.3333, 0.2344], ["C", 0.6667, 0.6667, 0.2344], ["C", 0.8333, 0.0, 0.2344], ["C", 0.6667, 0.1667, 0.2344], ["C", 0.8333, 0.5, 0.2344], ["C", 0.0, 0.8333, 0.2344], ["C", 0.0, 0.3333, 0.2344], ["H", 0.1667, 0.6667, 0.2578], ["H", 0.3333, 0.0, 0.2578], ["H", 0.1667, 0.1667, 0.2578], ["H", 0.3333, 0.5, 0.2578], ["H", 0.5, 0.8333, 0.2578], ["H", 0.5, 0.3333, 0.2578], ["H", 0.6667, 0.6667, 0.2578], ["H", 0.8333, 0.0, 0.2578], ["H", 0.6667, 0.1667, 0.2578], ["H", 0.8333, 0.5, 0.2578], ["H", 0.0, 0.8333, 0.2578], ["H", 0.0, 0.3333, 0.2578], ["O", 0.4304, 0.1662, 0.75], ["O", 0.2502, 0.0545, 0.6923], ["Y", 0.0197, 0.9059, 0.8057], ["Y", 0.2176, 0.1204, 0.7335], ["O", 0.2303, 0.9028, 0.8217], ["O", 0.6405, 0.2036, 0.9095], ["Y", 0.0201, 0.1911, 0.9338], ["O", 0.3239, 0.3552, 0.7429], ["Y", 0.0723, 0.7315, 0.8565], ["O", 0.991, 0.9982, 0.9629], ["O", 0.7992, 0.8799, 0.793], ["O", 0.2574, 0.6955, 0.8513], ["O", 0.6606, 0.317, 0.6369], ["O", 0.8738, 0.2917, 0.7916], ["Y", 0.8421, 0.3969, 0.9322], ["Y", 0.6123, 0.6559, 0.7983], ["Y", 0.8241, 0.2495, 0.8737], ["O", 0.3533, 0.7904, 0.7548], ["Y", 0.5659, 0.4141, 0.7401], ["O", 0.3142, 0.5378, 0.6934], ["O", 0.7548, 0.0616, 0.75], ["Y", 0.8896, 0.3133, 0.7393], ["Y", 0.516, 0.0162, 0.744], ["O", 0.97, 0.8958, 0.8543], ["O", 0.3077, 0.6579, 0.6367], ["O", 0.5597, 0.3749, 0.6911], ["O", 0.7886, 0.7493, 0.907], ["O", 0.1602, 0.3422, 0.6391], ["Y", 0.8136, 0.8911, 0.7416], ["Ba", 0.0648, 0.697, 0.7432], ["O", 0.0395, 0.9306, 0.7565], ["O", 0.4941, 0.0142, 0.964], ["Ba", 0.5121, 0.8021, 0.6717], ["O", 0.6941, 0.8681, 0.6355], ["Ba", 0.1431, 0.366, 0.8014], ["O", 0.8021, 0.0539, 0.9004], ["O", 0.6712, 0.3466, 0.9653], ["Ba", 0.2022, 0.6421, 0.9249], ["O", 0.1669, 0.3423, 0.9644], ["Y", 0.5761, 0.6526, 0.9313], ["O", 0.0154, 0.6663, 0.6892], ["Y", 0.7464, 0.0575, 0.8031], ["Y", 0.3609, 0.38, 0.6665], ["O", 0.1742, 0.8443, 0.6368], ["O", 0.7917, 0.4449, 0.7489], ["Ba", 0.873, 0.1193, 0.6638], ["O", 0.1212, 0.1025, 0.9058], ["O", 0.9376, 0.657, 0.8136], ["Y", 0.3698, 0.8127, 0.8059], ["O", 0.9193, 0.9568, 0.7001], ["O", 0.1847, 0.8527, 0.8958], ["Ba", 0.4335, 0.969, 0.8729], ["Y", 0.7015, 0.5193, 0.8736], ["O", 0.3709, 0.6699, 0.9636], ["O", 0.5763, 0.8799, 0.8374], ["O", 0.699, 0.3358, 0.8453], ["O", 0.9175, 0.3623, 0.6917], ["O", 0.5051, 0.5213, 0.6364], ["O", 0.5342, 0.4506, 0.9054], ["Y", 0.0372, 0.8857, 0.9244], ["O", 0.0052, 0.0091, 0.636], ["O", 0.5949, 0.4481, 0.79], ["Y", 0.4708, 0.136, 0.6688], ["O", 0.5047, 0.7698, 0.9008], ["O", 0.8437, 0.6695, 0.6386], ["O", 0.6048, 0.6632, 0.7463], ["O", 0.5612, 0.0412, 0.6983], ["O", 0.6717, 0.8409, 0.9633], ["O", 0.2454, 0.3855, 0.8556], ["Y", 0.6413, 0.997, 0.9349], ["O", 0.1571, 0.1371, 0.8136], ["Y", 0.8012, 0.4849, 0.6684], ["O", 0.3138, 0.1568, 0.9649], ["Y", 0.4834, 0.2768, 0.9366], ["O", 0.1381, 0.8207, 0.9618], ["Y", 0.0417, 0.8766, 0.6682], ["O", 0.8265, 0.1717, 0.9626], ["O", 0.1107, 0.4756, 0.7499], ["O", 0.3439, 0.1971, 0.637], ["Ba", 0.4157, 0.189, 0.8085], ["Y", 0.1278, 0.5398, 0.6697], ["O", 0.9975, 0.5081, 0.9649], ["Y", 0.7917, 0.4382, 0.8007], ["O", 0.8909, 0.1312, 0.8441], ["Y", 0.7575, 0.8762, 0.8686], ["O", 0.3923, 0.6117, 0.8032], ["O", 0.5069, 0.4804, 0.9644], ["O", 0.9881, 0.3475, 0.9076], ["O", 0.535, 0.0353, 0.7937], ["Y", 0.1021, 0.1522, 0.86], ["O", 0.6274, 0.6435, 0.8477], ["Y", 0.3416, 0.5705, 0.7404], ["Y", 0.4016, 0.6093, 0.8571], ["O", 0.903, 0.5442, 0.8913], ["O", 0.5056, 0.0034, 0.6367], ["O", 0.9718, 0.4834, 0.6354]]}, "structure_after_r2scan": {"lattice_angstrom": [[9.228, 5.328, 0.0], [-9.228, 5.328, 0.0], [0.0, 0.0, 45.66]], "sites_fractional": [["Si", 0.9949, 0.4997, 0.5995], ["Si", 0.1702, 0.8341, 0.6005], ["Si", 0.006, 0.9996, 0.601], ["Si", 0.1689, 0.3336, 0.6028], ["Si", 0.3278, 0.663, 0.6008], ["Si", 0.3366, 0.1707, 0.602], ["Si", 0.5029, 0.5044, 0.6014], ["Si", 0.6699, 0.835, 0.6011], ["Si", 0.499, 0.995, 0.6007], ["Si", 0.6659, 0.3308, 0.6005], ["Si", 0.8357, 0.6673, 0.6024], ["Si", 0.8336, 0.1668, 0.5908], ["C", 0.164, 0.6648, 0.5861], ["C", 0.3364, 0.0032, 0.587], ["C", 0.169, 0.1688, 0.5876], ["C", 0.3327, 0.4986, 0.5873], ["C", 0.4992, 0.8298, 0.5871], ["C", 0.5019, 0.3357, 0.5872], ["C", 0.6702, 0.669, 0.5874], ["C", 0.8375, 0.001, 0.5863], ["C", 0.665, 0.1642, 0.5858], ["C", 0.8301, 0.499, 0.5865], ["C", 0.0011, 0.8324, 0.5869], ["C", 0.0028, 0.3345, 0.5868], ["Si", 0.166, 0.6667, 0.5452], ["Si", 0.3335, 0.0006, 0.5457], ["Si", 0.168, 0.1674, 0.5459], ["Si", 0.3333, 0.4992, 0.5458], ["Si", 0.4989, 0.8316, 0.5457], ["Si", 0.5003, 0.3342, 0.5457], ["Si", 0.667, 0.6666, 0.5459], ["Si", 0.834, 0.9992, 0.5442], ["Si", 0.6652, 0.1661, 0.5441], ["Si", 0.8324, 0.5008, 0.5453], ["Si", 0.0002, 0.8328, 0.5457], ["Si", 0.0018, 0.3343, 0.5443], ["C", 0.1667, 0.5, 0.5314], ["C", 0.3333, 0.8333, 0.5314], ["C", 0.1667, 1.0, 0.5314], ["C", 0.3333, 0.3333, 0.5314], ["C", 0.5, 0.6667, 0.5314], ["C", 0.5, 0.1667, 0.5314], ["C", 0.6667, 0.5, 0.5314], ["C", 0.8333, 0.8333, 0.5314], ["C", 0.6667, 1.0, 0.5314], ["C", 0.8333, 0.3333, 0.5314], ["C", 0.0, 0.6667, 0.5314], ["C", 0.0, 0.1667, 0.5314], ["Si", 0.1667, 0.5, 0.4899], ["Si", 0.3333, 0.8333, 0.4899], ["Si", 0.1667, 1.0, 0.4899], ["Si", 0.3333, 0.3333, 0.4899], ["Si", 0.5, 0.6667, 0.4899], ["Si", 0.5, 0.1667, 0.4899], ["Si", 0.6667, 0.5, 0.4899], ["Si", 0.8333, 0.8333, 0.4899], ["Si", 0.6667, 1.0, 0.4899], ["Si", 0.8333, 0.3333, 0.4899], ["Si", 0.0, 0.6667, 0.4899], ["Si", 0.0, 0.1667, 0.4899], ["C", 0.1667, 0.6667, 0.4761], ["C", 0.3333, 0.0, 0.4761], ["C", 0.1667, 0.1667, 0.4761], ["C", 0.3333, 0.5, 0.4761], ["C", 0.5, 0.8333, 0.4761], ["C", 0.5, 0.3333, 0.4761], ["C", 0.6667, 0.6667, 0.4761], ["C", 0.8333, 0.0, 0.4761], ["C", 0.6667, 0.1667, 0.4761], ["C", 0.8333, 0.5, 0.4761], ["C", 0.0, 0.8333, 0.4761], ["C", 0.0, 0.3333, 0.4761], ["Si", 0.1667, 0.6667, 0.4347], ["Si", 0.3333, 0.0, 0.4347], ["Si", 0.1667, 0.1667, 0.4347], ["Si", 0.3333, 0.5, 0.4347], ["Si", 0.5, 0.8333, 0.4347], ["Si", 0.5, 0.3333, 0.4347], ["Si", 0.6667, 0.6667, 0.4347], ["Si", 0.8333, 0.0, 0.4347], ["Si", 0.6667, 0.1667, 0.4347], ["Si", 0.8333, 0.5, 0.4347], ["Si", 0.0, 0.8333, 0.4347], ["Si", 0.0, 0.3333, 0.4347], ["C", 1.0, 0.5, 0.4211], ["C", 0.1667, 0.8333, 0.4211], ["C", 0.0, 0.0, 0.4211], ["C", 0.1667, 0.3333, 0.4211], ["C", 0.3333, 0.6667, 0.4211], ["C", 0.3333, 0.1667, 0.4211], ["C", 0.5, 0.5, 0.4211], ["C", 0.6667, 0.8333, 0.4211], ["C", 0.5, 1.0, 0.4211], ["C", 0.6667, 0.3333, 0.4211], ["C", 0.8333, 0.6667, 0.4211], ["C", 0.8333, 0.1667, 0.4211], ["Si", 1.0, 0.5, 0.3796], ["Si", 0.1667, 0.8333, 0.3796], ["Si", 0.0, 0.0, 0.3796], ["Si", 0.1667, 0.3333, 0.3796], ["Si", 0.3333, 0.6667, 0.3796], ["Si", 0.3333, 0.1667, 0.3796], ["Si", 0.5, 0.5, 0.3796], ["Si", 0.6667, 0.8333, 0.3796], ["Si", 0.5, 1.0, 0.3796], ["Si", 0.6667, 0.3333, 0.3796], ["Si", 0.8333, 0.6667, 0.3796], ["Si", 0.8333, 0.1667, 0.3796], ["C", 0.1667, 0.6667, 0.3658], ["C", 0.3333, 0.0, 0.3658], ["C", 0.1667, 0.1667, 0.3658], ["C", 0.3333, 0.5, 0.3658], ["C", 0.5, 0.8333, 0.3658], ["C", 0.5, 0.3333, 0.3658], ["C", 0.6667, 0.6667, 0.3658], ["C", 0.8333, 0.0, 0.3658], ["C", 0.6667, 0.1667, 0.3658], ["C", 0.8333, 0.5, 0.3658], ["C", 0.0, 0.8333, 0.3658], ["C", 0.0, 0.3333, 0.3658], ["H", 0.1667, 0.6667, 0.3424], ["H", 0.3333, 0.0, 0.3424], ["H", 0.1667, 0.1667, 0.3424], ["H", 0.3333, 0.5, 0.3424], ["H", 0.5, 0.8333, 0.3424], ["H", 0.5, 0.3333, 0.3424], ["H", 0.6667, 0.6667, 0.3424], ["H", 0.8333, 0.0, 0.3424], ["H", 0.6667, 0.1667, 0.3424], ["H", 0.8333, 0.5, 0.3424], ["H", 0.0, 0.8333, 0.3424], ["H", 0.0, 0.3333, 0.3424], ["Si", 0.005, 0.5032, 0.9998], ["Si", 0.1647, 0.8287, 0.9972], ["Si", 0.9972, 0.9976, 0.9988], ["Si", 0.1705, 0.3398, 0.9997], ["Si", 0.3422, 0.6698, 0.9985], ["Si", 0.3246, 0.1619, 0.9993], ["Si", 0.4977, 0.4915, 0.9994], ["Si", 0.6666, 0.8342, 0.9991], ["Si", 0.4966, 0.0034, 0.9992], ["Si", 0.6675, 0.3337, 0.0007], ["Si", 0.8336, 0.6669, 0.008], ["Si", 0.8357, 0.1688, 0.9999], ["C", 0.1712, 0.6677, 0.0127], ["C", 0.3281, 0.997, 0.0129], ["C", 0.1623, 0.1665, 0.0133], ["C", 0.3376, 0.5016, 0.0138], ["C", 0.5034, 0.8383, 0.0133], ["C", 0.4979, 0.3278, 0.0138], ["C", 0.6645, 0.665, 0.0131], ["C", 0.8331, 0.9998, 0.0131], ["C", 0.6682, 0.1677, 0.0135], ["C", 0.8352, 0.5006, 0.0142], ["C", 0.0011, 0.8338, 0.0136], ["C", 0.0007, 0.3351, 0.0136], ["Si", 0.1685, 0.6672, 0.0543], ["Si", 0.3323, 0.9988, 0.0544], ["Si", 0.1656, 0.1669, 0.0546], ["Si", 0.3338, 0.4999, 0.0548], ["Si", 0.5006, 0.8348, 0.0546], ["Si", 0.4985, 0.3313, 0.0549], ["Si", 0.6654, 0.6664, 0.0556], ["Si", 0.8332, 0.0006, 0.0547], ["Si", 0.6665, 0.1662, 0.0549], ["Si", 0.8338, 0.4996, 0.0561], ["Si", 0.0012, 0.8343, 0.0556], ["Si", 0.0005, 0.3336, 0.0549], ["C", 0.1667, 0.5, 0.0688], ["C", 0.3333, 0.8333, 0.0688], ["C", 0.1667, 1.0, 0.0688], ["C", 0.3333, 0.3333, 0.0688], ["C", 0.5, 0.6667, 0.0688], ["C", 0.5, 0.1667, 0.0688], ["C", 0.6667, 0.5, 0.0688], ["C", 0.8333, 0.8333, 0.0688], ["C", 0.6667, 1.0, 0.0688], ["C", 0.8333, 0.3333, 0.0688], ["C", 0.0, 0.6667, 0.0688], ["C", 0.0, 0.1667, 0.0688], ["Si", 0.1667, 0.5, 0.1103], ["Si", 0.3333, 0.8333, 0.1103], ["Si", 0.1667, 1.0, 0.1103], ["Si", 0.3333, 0.3333, 0.1103], ["Si", 0.5, 0.6667, 0.1103], ["Si", 0.5, 0.1667, 0.1103], ["Si", 0.6667, 0.5, 0.1103], ["Si", 0.8333, 0.8333, 0.1103], ["Si", 0.6667, 1.0, 0.1103], ["Si", 0.8333, 0.3333, 0.1103], ["Si", 0.0, 0.6667, 0.1103], ["Si", 0.0, 0.1667, 0.1103], ["C", 0.1667, 0.6667, 0.1241], ["C", 0.3333, 0.0, 0.1241], ["C", 0.1667, 0.1667, 0.1241], ["C", 0.3333, 0.5, 0.1241], ["C", 0.5, 0.8333, 0.1241], ["C", 0.5, 0.3333, 0.1241], ["C", 0.6667, 0.6667, 0.1241], ["C", 0.8333, 0.0, 0.1241], ["C", 0.6667, 0.1667, 0.1241], ["C", 0.8333, 0.5, 0.1241], ["C", 0.0, 0.8333, 0.1241], ["C", 0.0, 0.3333, 0.1241], ["Si", 0.1667, 0.6667, 0.1654], ["Si", 0.3333, 0.0, 0.1654], ["Si", 0.1667, 0.1667, 0.1654], ["Si", 0.3333, 0.5, 0.1654], ["Si", 0.5, 0.8333, 0.1654], ["Si", 0.5, 0.3333, 0.1654], ["Si", 0.6667, 0.6667, 0.1654], ["Si", 0.8333, 0.0, 0.1654], ["Si", 0.6667, 0.1667, 0.1654], ["Si", 0.8333, 0.5, 0.1654], ["Si", 0.0, 0.8333, 0.1654], ["Si", 0.0, 0.3333, 0.1654], ["C", 1.0, 0.5, 0.1791], ["C", 0.1667, 0.8333, 0.1791], ["C", 0.0, 0.0, 0.1791], ["C", 0.1667, 0.3333, 0.1791], ["C", 0.3333, 0.6667, 0.1791], ["C", 0.3333, 0.1667, 0.1791], ["C", 0.5, 0.5, 0.1791], ["C", 0.6667, 0.8333, 0.1791], ["C", 0.5, 1.0, 0.1791], ["C", 0.6667, 0.3333, 0.1791], ["C", 0.8333, 0.6667, 0.1791], ["C", 0.8333, 0.1667, 0.1791], ["Si", 1.0, 0.5, 0.2206], ["Si", 0.1667, 0.8333, 0.2206], ["Si", 0.0, 0.0, 0.2206], ["Si", 0.1667, 0.3333, 0.2206], ["Si", 0.3333, 0.6667, 0.2206], ["Si", 0.3333, 0.1667, 0.2206], ["Si", 0.5, 0.5, 0.2206], ["Si", 0.6667, 0.8333, 0.2206], ["Si", 0.5, 1.0, 0.2206], ["Si", 0.6667, 0.3333, 0.2206], ["Si", 0.8333, 0.6667, 0.2206], ["Si", 0.8333, 0.1667, 0.2206], ["C", 0.1667, 0.6667, 0.2344], ["C", 0.3333, 0.0, 0.2344], ["C", 0.1667, 0.1667, 0.2344], ["C", 0.3333, 0.5, 0.2344], ["C", 0.5, 0.8333, 0.2344], ["C", 0.5, 0.3333, 0.2344], ["C", 0.6667, 0.6667, 0.2344], ["C", 0.8333, 0.0, 0.2344], ["C", 0.6667, 0.1667, 0.2344], ["C", 0.8333, 0.5, 0.2344], ["C", 0.0, 0.8333, 0.2344], ["C", 0.0, 0.3333, 0.2344], ["H", 0.1667, 0.6667, 0.2578], ["H", 0.3333, 0.0, 0.2578], ["H", 0.1667, 0.1667, 0.2578], ["H", 0.3333, 0.5, 0.2578], ["H", 0.5, 0.8333, 0.2578], ["H", 0.5, 0.3333, 0.2578], ["H", 0.6667, 0.6667, 0.2578], ["H", 0.8333, 0.0, 0.2578], ["H", 0.6667, 0.1667, 0.2578], ["H", 0.8333, 0.5, 0.2578], ["H", 0.0, 0.8333, 0.2578], ["H", 0.0, 0.3333, 0.2578], ["O", 0.4215, 0.1275, 0.75], ["O", 0.2626, 0.0132, 0.6918], ["Y", 0.0199, 0.858, 0.8038], ["Y", 0.2017, 0.0755, 0.7299], ["O", 0.2252, 0.8519, 0.8192], ["O", 0.646, 0.1921, 0.9106], ["Y", 0.0544, 0.1788, 0.9367], ["O", 0.328, 0.3182, 0.73], ["Y", 0.073, 0.6856, 0.8548], ["O", 0.9891, 0.9836, 0.9631], ["O", 0.8015, 0.839, 0.791], ["O", 0.2468, 0.6313, 0.8461], ["O", 0.664, 0.3097, 0.6359], ["O", 0.8685, 0.246, 0.7907], ["Y", 0.8492, 0.3715, 0.9319], ["Y", 0.6131, 0.6145, 0.7963], ["Y", 0.8125, 0.205, 0.8731], ["O", 0.3536, 0.7543, 0.7513], ["Y", 0.561, 0.3702, 0.7384], ["O", 0.3215, 0.5327, 0.6925], ["O", 0.7534, 0.0169, 0.7494], ["Y", 0.8871, 0.2686, 0.7376], ["Y", 0.5133, 0.9845, 0.7428], ["O", 0.9716, 0.8548, 0.8525], ["O", 0.3077, 0.6527, 0.6361], ["O", 0.5707, 0.3598, 0.6894], ["O", 0.8022, 0.7393, 0.9075], ["O", 0.1619, 0.3374, 0.6394], ["Y", 0.8209, 0.8535, 0.7412], ["Ba", 0.064, 0.6497, 0.741], ["O", 0.0365, 0.8747, 0.7551], ["O", 0.4995, 0.0231, 0.9636], ["Ba", 0.507, 0.7917, 0.6709], ["O", 0.6943, 0.8595, 0.6358], ["Ba", 0.1343, 0.3308, 0.8024], ["O", 0.7203, 0.9879, 0.8937], ["O", 0.6822, 0.3454, 0.9649], ["Ba", 0.2034, 0.5971, 0.9246], ["O", 0.1747, 0.355, 0.9643], ["Y", 0.59, 0.6365, 0.9296], ["O", 0.0156, 0.6503, 0.6881], ["Y", 0.7441, 0.0129, 0.8013], ["Y", 0.3681, 0.3704, 0.6685], ["O", 0.18, 0.8377, 0.6355], ["O", 0.7865, 0.3955, 0.7484], ["Ba", 0.8758, 0.1021, 0.6644], ["O", 0.117, 0.0706, 0.9045], ["O", 0.9239, 0.605, 0.814], ["Y", 0.3674, 0.7644, 0.8032], ["O", 0.968, 0.9767, 0.7045], ["O", 0.1814, 0.8057, 0.8947], ["Ba", 0.4429, 0.9055, 0.8741], ["Y", 0.6947, 0.462, 0.8708], ["O", 0.369, 0.679, 0.9638], ["O", 0.5685, 0.8187, 0.8335], ["O", 0.6844, 0.2796, 0.8435], ["O", 0.9284, 0.3454, 0.6914], ["O", 0.5031, 0.5137, 0.637], ["O", 0.5489, 0.4271, 0.9056], ["Y", 0.0426, 0.858, 0.9234], ["O", 0.0071, 0.9979, 0.6364], ["O", 0.5864, 0.4023, 0.7887], ["Y", 0.4815, 0.1276, 0.6684], ["O", 0.4693, 0.6848, 0.897], ["O", 0.8461, 0.6624, 0.6384], ["O", 0.6149, 0.623, 0.7448], ["O", 0.5874, 0.0447, 0.6984], ["O", 0.6707, 0.8299, 0.9631], ["O", 0.2597, 0.332, 0.853], ["Y", 0.6555, 0.0003, 0.9383], ["O", 0.1462, 0.091, 0.8101], ["Y", 0.8069, 0.4751, 0.6672], ["O", 0.3084, 0.1597, 0.9639], ["Y", 0.4932, 0.2551, 0.9371], ["O", 0.1404, 0.8155, 0.9622], ["Y", 0.0524, 0.8622, 0.6671], ["O", 0.8397, 0.1693, 0.9629], ["O", 0.1103, 0.4254, 0.7499], ["O", 0.3456, 0.1886, 0.6379], ["Ba", 0.4079, 0.1414, 0.8078], ["Y", 0.1313, 0.5161, 0.6678], ["O", 0.997, 0.5041, 0.9644], ["Y", 0.782, 0.3893, 0.7988], ["O", 0.8879, 0.0857, 0.8445], ["Y", 0.7573, 0.8329, 0.8658], ["O", 0.3902, 0.5647, 0.795], ["O", 0.5104, 0.4781, 0.9643], ["O", 0.974, 0.2879, 0.9079], ["O", 0.5331, 0.9904, 0.7921], ["Y", 0.0994, 0.1049, 0.8576], ["O", 0.6304, 0.5982, 0.8462], ["Y", 0.3431, 0.5324, 0.7401], ["Y", 0.4027, 0.558, 0.8558], ["O", 0.9, 0.4959, 0.8877], ["O", 0.5106, 0.9977, 0.636], ["O", 0.974, 0.4779, 0.6347]]}, "definitions": "The barrier for holes is the channel's valence edge less the insulator's, and that for electrons is the insulator's conduction edge less the channel's. By our own rule, the glass's valence edge passes over one filled level for every 20 anions, which in oxides usually puts it 0.2 to 0.7 eV under the highest, and with nitrogen can put it further. Its conduction edge passes over up to as many empty levels that are spread over fewer than ten atoms.", "run_times": ["r²SCAN and HSE06 on the channel's crystal (8 atoms): 8 s on 16 vCPUs (Intel Xeon).", "melt, quench and vibrations of the glass with PET-MAD, 6 runs (96 atoms): 862 to 2,388 s each on 4 vCPUs (AMD EPYC, Intel Xeon).", "r²SCAN relaxation of the glass in the DFT code, 6 runs (96 atoms): 106 to 555 s each on 16 vCPUs (AMD EPYC).", "levels of the glass in the DFT code, once with HSE06 and twice with dielectric-dependent PBE0, 6 runs (96 atoms): 224 to 591 s each on 16 vCPUs (AMD EPYC, Intel Xeon).", "melt and quench of the insulator on the channel with PET-MAD, 10 runs (264 atoms): 1,088 to 1,526 s each on 16 vCPUs (AMD EPYC).", "r²SCAN relaxation of the stack in the DFT code, 10 runs (360 atoms): 219 to 447 s each on 16 vCPUs (AMD EPYC)."]}